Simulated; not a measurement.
{"step": "RuO(dmbd)* → RuO* + dmbd*", "abbreviations": {"dmbd": "2,3-dimethylbutadiene, C6H10"}, "face": "Ru(10-11)", "about": "Part of a network of reactions for the thermal atomic layer deposition of Ru on itself. The slab was cut from the crystal at rev-vdW-DF2's lattice (a = 2.711, c = 4.276 Å), and is 6.5 Å thick, with its lowest 50% of atoms held. In rev-vdW-DF2 its surface energy is 10% above that of the lowest face that was tried, (0001). In rev-vdW-DF2's tests of this slab with Cl, CO and an adatom, a finer k-mesh than the energies' moved an energy of adsorption by up to 0.02 eV (1.0%), a wider cell (where the site was the same) by 0.008 eV (0.4%), and more held layers by 0.09 eV (4.8%), where the percentages are of those energies' mean size.", "method": "Plane-wave PAW DFT in our DFT code. rev-vdW-DF2 made the structures and vibrations, from starts that learned potentials proposed, and r²SCAN+rVV10, optB88-vdW and RPBE are single points on those structures. optB88-vdW is close kin to rev-vdW-DF2, so their agreement shows little, and RPBE has no dispersion, so it binds large fragments too weakly. A star marks what is adsorbed. Each fragment is alone in its cell on a clean face, where a film that grows is crowded and rough. Energies are electronic, with no zero-point energy unless they say so. The slab is Ru56, with its lowest 28 atoms held, in a cell of 0.93 nm² by 25 Å, with a dipole correction. Its k-mesh is 2×2 shifted for structures and 3×3 for energies, which are extrapolated from a Gaussian smearing of 0.2 eV. Each energy had a search for lower electronic states. rev-vdW-DF2's also tested for a magnet, and the other methods have spin only where it found one. Wavenumbers are with the slab held still, so by the reduced mass the stretch of a bond to one of its atoms is too low, by up to about half where that atom is much the lighter. Reactants and products are each at their lowest found, and apart, from runs that aren't among those timed here. Atoms count as bonded within 1.22 times the sum of their covalent radii plus 0.1 Å, and hollows of different stacking aren't told apart.", "search": "The learned potential PET-MAD began 96 scans, and refined the lowest, which it also tried at 72 other places. Another learned potential climbed from 32 copies of the lowest tops. A second search began from a low pose of RuO(dmbd)* that DFT had relaxed. DFT tried 5 of the lowest paths, and a lower one may exist. Moves between sites and conformers are taken to be faster than the step. One calculator jumped between all these structures, which is the likely cause of any warning on its trajectory's energy. This is a second and harder search, whose top is given in place of the first one's.", "known_errors": ["Against 15 barriers of small molecules on Ru, Rh, Ir and NiAl, derived from measurements (three are those of functionals that match molecular beams, one of them RPBE), the mean absolute error was 0.41 eV (46% of the mean size) in rev-vdW-DF2, 0.50 (55%) in r²SCAN+rVV10, 0.35 (39%) in optB88-vdW and 0.16 (18%) in RPBE. On average rev-vdW-DF2 put the 7 from the gas 0.56 eV (77%) too low, the 5 splittings on the surface 0.29 eV (31%) too low and the 3 recombinations 0.28 eV (22%) too high. In rev-vdW-DF2, 29 differences between them of over 0.2 eV (0.87 on average) were 58% off, and 86% had the right sign. So rev-vdW-DF2 missed our pass mark (0.2 eV and 25%, with differences under 50% off and 85% right in sign). RPBE met it. Trends between faces are barely tested. No measured case had a halogen, a precursor or a large ligand, or was on Mo or a silicide.", "In all 26 whole reactions that were checked against tabulated enthalpies (of metal halides, carbonyls and RuO₄), all four methods put the way from the gaseous precursor to the film too far uphill, by a mean 1.6 to 1.9 eV a molecule (47% to 57% of the mean size). Their spread doesn't show this error, and how it's shared among the steps is unknown.", "A random 162 steps were searched again on PET-MAD alone, about three times as hard and from another seed. In rev-vdW-DF2 its top was over 0.1 eV lower (about 14% of a typical barrier) in 24, and that much higher in 11. Only 10 of the lower ones were converged saddles that lead to the products, and those were at most 0.5 eV lower.", "As a test of the program alone, VASP made r²SCAN+rVV10 single points on the same structures for 1099 steps of smaller fragments without spin. Its barriers differed from our DFT code's by a mean 0.004 eV (0.6% of their mean size), and by at most 0.03."], "outcome": "The top is a saddle that was converged on DFT's forces, with a negative curvature along its mode. DFT relaxations from its two sides gave the structures before and after it. Those could stop at 0.05 eV/Å, so either may be a shelf and no true minimum.", "top_above_the_reactants_eV": {"rev-vdW-DF2": 0.84, "r²SCAN+rVV10": 0.92, "optB88-vdW": 0.8, "RPBE": 0.84, "range": "0.12 eV, 14% of their mean size (0.12 eV without RPBE)"}, "reaction_energy_eV": {"rev-vdW-DF2": -0.01, "r²SCAN+rVV10": -0.02, "optB88-vdW": -0.01, "RPBE": -0.16, "range": "0.15 eV, of values near zero (0.01 eV without RPBE)", "signs": "too near zero to tell"}, "rates": {"about": "By transition-state theory, at kT/h over the highest in free energy of the top and the two sides, with no tunnelling, diffusion or count of equivalent paths. Where two fragments meet, a constant is per site, and is to be multiplied by both coverages. The adsorbate's atoms vibrate harmonically on a rigid slab, with imaginary modes and those under 50 cm⁻¹ raised to that, which understates the entropy of what is loosely bound.", "°C": [200, 300, 400], "forward": {"rev-vdW-DF2_zero_point_change_to_the_top_eV": -0.03, "rev-vdW-DF2_prefactor_over_the_top_at_300_°C_per_s": "1.2e+13", "log10_rate_constant_per_s": {"rev-vdW-DF2": [4.4, 5.9, 7.0], "r²SCAN+rVV10": [3.5, 5.2, 6.4], "optB88-vdW": [4.8, 6.3, 7.3], "RPBE": [4.4, 5.9, 7.0], "range": [1.3, 1.1, 0.9], "range_without_RPBE": [1.3, 1.1, 0.9]}}, "backward": {"rev-vdW-DF2_zero_point_change_to_the_top_eV": -0.05, "rev-vdW-DF2_prefactor_over_the_top_at_300_°C_per_s": "1.2e+13", "log10_rate_constant_per_s": {"rev-vdW-DF2": [4.5, 6.0, 7.1], "r²SCAN+rVV10": [3.5, 5.2, 6.4], "optB88-vdW": [4.9, 6.4, 7.4], "RPBE": [2.9, 4.7, 6.0], "range": [2.0, 1.7, 1.4], "range_without_RPBE": [1.4, 1.2, 1.0]}}}, "in_rev-vdW-DF2": {"apart": {"RuO(dmbd)*": "Ru to 4 Ru; C to 2 Ru; C to 1 Ru (×3); O to 2 Ru", "RuO*": "Ru to 4 Ru; O to 2 Ru", "dmbd*": "C to 2 Ru (×2); C to 1 Ru (×2)"}, "along_the_path": {"before": {"eV_against_the_top_on_the_structures_mesh": -0.76, "parting_Ru1–C11_Å": 2.31, "bonded": "Ru to 4 Ru; C to 2 Ru; C to 1 Ru (×3); O to 2 Ru"}, "top": {"eV_against_the_top_on_the_structures_mesh": 0.0, "parting_Ru1–C11_Å": 3.13, "bonded": "Ru to 4 Ru; C to 2 Ru; C to 1 Ru (×3); H to 1 Ru; O to 1 Ru"}, "after": {"eV_against_the_top_on_the_structures_mesh": -0.08, "parting_Ru1–C11_Å": 3.42, "bonded": "Ru to 4 Ru; C to 2 Ru; C to 1 Ru (×3); H to 1 Ru; O to 1 Ru"}}, "at_the_top": {"bonds_to_the_slab_Å": {"Ru1–Ru(s)": [2.5, 2.53, 2.57, 2.59], "C2–Ru(s)": [2.19, 2.39], "C5–Ru(s)": [2.19], "C10–Ru(s)": [2.19], "C11–Ru(s)": [2.2], "H15–Ru(s)": [2.0], "O18–Ru(s)": [1.95]}, "own_bonds_Å": {"C2–C5": 1.45, "C5–C6": 1.52, "C5–C10": 1.49, "C10–C11": 1.43, "C10–C14": 1.51, "Ru1–O18": 1.88}, "bader_charge_e": -0.84, "bader_charges_e": {"Ru1": 0.35, "C2": -0.23, "C5": -0.08, "C6": 0.03, "C10": -0.08, "C11": -0.14, "C14": -0.01, "O18": -0.81}, "work_function_eV": {"clean": 5.2, "with_it": 4.29}, "d_band_centre_of_the_bonded_atoms_when_clean_eV": -1.38, "largest_move_of_a_slab_atom_Å": 0.19, "wavenumbers_cm-1": "104i 81 87 107 111 134 159 181 190 214 287 298 326 345 363 374 430 463 482 561 579 672 700 709 869 883 933 943 969 972 994 1017 1112 1220 1257 1299 1326 1349 1364 1373 1400 1420 1433 1449 2507 2569 2869 2900 2910 2971 3012 3029 3042 3057", "structure_Å": "Ru1 0.00 0.00 1.55; C2 4.80 3.04 1.78; H3 5.87 2.66 1.76; H4 4.77 4.03 2.24; C5 3.77 2.10 2.17; C6 2.70 2.58 3.13; H7 1.72 2.13 2.93; H8 2.57 3.67 3.05; H9 2.99 2.34 4.17; C10 4.07 0.64 2.14; C11 3.02 -0.31 2.30; H12 2.04 0.03 2.67; H13 3.27 -1.32 2.65; C14 5.48 0.18 2.44; H15 6.27 0.49 1.69; H16 5.88 0.67 3.35; H17 5.53 -0.91 2.56; O18 -1.27 1.29 2.04; Ru(s) 1.14 -1.29 -0.30; Ru(s) 1.17 1.43 -0.26; Ru(s) -1.46 -1.39 0.08; Ru(s) -1.44 1.56 0.11; Ru(s) 6.04 2.84 -0.25; Ru(s) 3.39 2.79 0.12; Ru(s) 3.41 0.00 0.16; Ru(s) 6.08 0.07 -0.26"}}, "run_times": ["a search for a fragment's poses with the learned potential PET-MAD (74 atoms): 1,637 s on 16 vCPUs (Intel Xeon 6975P-C).", "a search for a step's saddles with the learned potential PET-MAD, 2 runs (74 atoms): 2,985 to 3,136 s each on 16 vCPUs (Intel Xeon 6975P-C).", "rev-vdW-DF2 search for a saddle and its ends in our DFT code, with the learned potential PET-MAD choosing the steps, 2 runs (74 atoms): 786 to 1,182 s each on 16 vCPUs (AMD EPYC 9755, Intel Xeon 6975P-C).", "rev-vdW-DF2 relaxation of a slab in our DFT code (56 atoms): 27 s on 16 vCPUs (AMD EPYC).", "rev-vdW-DF2 single point on a slab in our DFT code, with a search for lower electronic states, 3 runs (56 to 74 atoms): 19 to 582 s each on 16 vCPUs (AMD EPYC, AMD EPYC 9755).", "r²SCAN+rVV10 single point on a slab in our DFT code, with a search for lower electronic states, 2 runs (56 to 74 atoms): 107 to 313 s each on 16 vCPUs (AMD EPYC, AMD EPYC 9755).", "optB88-vdW single point on a slab in our DFT code, with a search for lower electronic states, 2 runs (56 to 74 atoms): 68 to 103 s each on 16 vCPUs (AMD EPYC 9755, Intel Xeon).", "RPBE single point on a slab in our DFT code, with a search for lower electronic states, 2 runs (56 to 74 atoms): 29 to 61 s each on 16 vCPUs (AMD EPYC, AMD EPYC 9755).", "searches for saddles and their ends with a learned potential, and not DFT (74 atoms): 55 s on one shared H100.", "rev-vdW-DF2 force constants of an adsorbate by finite differences in our DFT code, 3 runs (74 atoms): 777 to 939 s each on 16 vCPUs (AMD EPYC 9755)."]}